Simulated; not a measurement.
{"formula": "KNaPaTe3", "space_group": "P2_1/m", "property": "refractive index and optical absorption", "method": {"name": "r²SCAN+rVV10 by independent particles, moved to HSE06's gap, without excitons, local fields, phonons or spin–orbit coupling", "program": "dft", "known_error": "We have no test on magnets, and in our tests on 54 other crystals with direct gaps over 1.2 eV, it missed the refractive index measured below the gap by 3% on average."}, "notes": ["Spin–orbit coupling, which is left out, splits a partly filled f shell, and may change the gap and this spectrum markedly.", "The onsets share the error of HSE06's gap. We have no test on such magnets, and in our tests on four magnetic dioxides of actinides HSE06 missed the measured gap by 0.3 eV on average.", "The remaining notes are on the crystal's structure and ground state.", "Few compounds of Pa have been made, so a missing competing phase is likelier than usual.", "A partly filled 5f shell has several states in r²SCAN, and a calculation can end in one that is up to 0.1 eV per atom above the lowest, with another gap and another ranking of the magnetic orders.", "With moments on an open 5f shell, the gap in r²SCAN+rVV10 was typically one to two thirds of HSE06's in our tests, both without spin–orbit coupling, which may narrow them.", "With spin–orbit coupling a gap in r²SCAN+rVV10 is usually too narrow, so it needn't be nearer the real one than the gap without.", "r²SCAN+rVV10 can choose the wrong magnetic order, or give one to a crystal that really has none."], "caution": "Some of these results are doubtful; see the notes after them.", "structure": {"cell": {"a": 8.412, "b": 4.567, "c": 10.953, "beta": 92.67}, "sites": [["K", "2e", 0.0796, 0.25, 0.1649], ["Na", "2e", 0.7659, 0.25, 0.5048], ["Pa", "2e", 0.4111, 0.25, 0.8138], ["Te", "2e", 0.1092, 0.25, 0.6649], ["Te", "2e", 0.4353, 0.25, 0.3289], ["Te", "2e", 0.7064, 0.25, 0.0105]], "relaxed_in": "r²SCAN+rVV10", "starting_structure": "a calculated one from the Alexandria database"}, "values": {"refractive_index_at_long_wavelengths": 2.38, "electronic_permittivity": 5.68, "refractive_index_at_589_nm": 2.59, "refractive_index_at_589_nm_by_polarisation": {"at 36° from a": 2.43, "at 42° from b": 2.64, "at 48° from b": 2.69}, "birefringence_at_long_wavelengths": 0.158, "birefringence_at_589_nm": 0.257, "abbe_number": null, "onset_of_direct_absorption_at_1_per_μm_eV": 2.14, "onset_above_band_gap_eV": 0.19, "onset_of_direct_absorption_at_10_per_μm_eV": 3.31, "direct_absorption_at_589_nm_per_μm": 0.74, "efficiency_of_an_ideal_solar_cell_0.5_μm_thick_by_direct_absorption_percent": 14.6}, "ground_state": {"method": "r²SCAN+rVV10", "program": "dft", "energy_above_hull_meV_per_atom": 45, "magnetic_order": "antiferromagnetic"}, "notes_on_the_results": {"notes": ["Every transition is moved up by 1.17 eV, which makes the least direct gap 1.95 eV, as in HSE06. That is also its band gap.", "The transition across r²SCAN+rVV10's least direct gap is forbidden or nearly so: its Kane energy 2|p|²/m is under 0.01 eV. The first transition at that point whose mean Kane energy is 1 eV or more lies 2.25 eV higher.", "Some polarisation reaches 1 per μm at 1.97 eV, and each has done so by 2.56 eV. But they don't all reach it at once until 2.86 eV.", "Up to 9 eV, the mean ε₂, smoothed by 0.1 eV, has peaks of 7.9 at 4.1 eV, 7.4 at 4.8 eV and 7.6 at 6.9 eV.", "Light of 589 nm lies above the direct gap, so the index there is the real part of a complex one, which we haven't tested and which can change fast with the wavelength. The mean index rises by 0.1493 from 656 to 486 nm, for an Abbe number of 10.7, which doesn't count, since the crystal absorbs at or near those wavelengths.", "Sunlight (AM1.5G) offers 15.8 mA/cm² above the band gap of 1.95 eV, of which a film 500 nm thick on a mirror, with no reflection at its front, absorbs 9.7. With only the radiative loss of a perfect absorber with that gap, a film's efficiency would be 14.6%. That is as uncertain as the absorption near the edge.", "The shift exceeds the gap that it corrects, so the strength of the absorption near the edge is uncertain. Where that absorption is strong, the index is uncertain too, even at long wavelengths. In a magnet one shift for all transitions is crude, and those within an ion's own shell, which colour many such crystals, are missing. With Pa, spin–orbit coupling could lower the edge by anything from almost nothing to about 1.2 eV, and no value from this spectrum is corrected for that. If p, d or f levels of Pa and Te form a band edge, spin–orbit coupling mixes them, which can brighten a weak or forbidden transition, though not one that parity forbids, and can shrink the spread between polarisations. r²SCAN+rVV10 misplaces the f levels of Pa, so the transitions from or to them are unreliable.", "The remaining notes are on the crystal's structure and ground state.", "The ground state's moments on protactinium are the spins alone, without the orbital moments that spin–orbit coupling brings. The real moments on protactinium, and their order, may be quite different, or they may vanish.", "The ground state's band edges weren't searched for again with spin–orbit coupling, so its gap with that may be too wide."]}, "run_times": {"this_property": ["HSE06 single point with band energies, 2 runs (24 atoms, 12 k-points, bands at 6 k-points, spin-polarised): 41 to 45 min each on 32 vCPUs (Intel Xeon).", "PBEsol+U single point, 2 runs (24 atoms, 4 k-points, spin-polarised): 43 s to 11 min each on 4 vCPUs (Intel Xeon).", "PBEsol+U search for the lowest filling of the orbitals (24 atoms, 4 k-points, spin-polarised, light settings): 11 min on 4 vCPUs (Intel Xeon).", "r²SCAN+rVV10 single point with independent-particle optics, 2 runs (24 atoms, 48 k-points, spin-polarised): 28 min (1 k-point for the optics, 88 empty bands) and 2.3 h (191 empty bands, k·p interpolation between the k-points) on 32 vCPUs (Intel Xeon).", "Together these used 135 vCPU-hours."]}}